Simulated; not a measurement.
{"formula": "Ni2P", "space_group": "P-62m", "property": "relaxed structure and ground state", "method": {"name": "r²SCAN+rVV10", "program": "dft", "in_general": "The crystal is relaxed with density functional theory in a plane-wave PAW code, using r²SCAN+rVV10, with spin. That is r²SCAN, a meta-GGA functional, with the nonlocal rVV10 term for dispersion forces. DFT starts from a learned potential's guess (PET-MAD or PET-OMat) where that lies near the starting structure, and from the starting structure too where the guess goes far. A few collinear magnetic orders are tried wherever a moment survives, and the relaxation keeps the starting symmetry unless such an order lowers it. All this is at 0 K, for perfectly ordered crystals, without zero-point energy, spin–orbit coupling or a Hubbard U."}, "structure": {"cell": {"a": 5.796, "c": 3.34}, "sites": [["Ni", "3f", 0.4014, 0, 0], ["Ni", "3g", 0.7414, 0, 0.5], ["P", "1a", 0, 0, 0], ["P", "2d", "1/3", "2/3", 0.5]], "relaxed_in": "r²SCAN+rVV10", "starting_structure": "a measured one from the Crystallography Open Database", "before_relaxation": {"space_group": "P-62m", "cell": {"a": 5.859, "c": 3.382}, "sites": [["Ni", "3f", 0.4043, 0, 0], ["Ni", "3g", 0.7425, 0, 0.5], ["P", "1a", 0, 0, 0], ["P", "2d", "1/3", "2/3", 0.5]]}}, "values": {"volume_Å3_per_atom": 10.8, "density_g_per_cm3": 7.61, "formation_energy_eV_per_atom": -0.506, "cohesive_energy_eV_per_atom": 4.96, "band_gap_eV": 0.0, "magnetic_order": "none"}, "measured": ["Measured at an unlisted temperature: a = 5.859 Å and c = 3.382 Å (Arkiv foer Kemi 23, 335, 1965; COD 1537576). The relaxed volume is 3.4% smaller. In the measured cell, the relaxed fractional coordinates put every atom within 0.02 Å of its measured place."], "notes_on_the_results": {"notes": ["Relaxed Ni₂P: space group P-62m, 9 atoms in the primitive cell, 10.80 Å³ per atom, 7.61 g/cm³", "Neighbours: Ni1 has 5 P (1 at 2.33 and 4 at 2.43 Å) and 6 Ni (2 at 2.58 and 4 at 2.64 Å). Ni2 has 4 P (2 at 2.18 and 2 at 2.24 Å) and 8 Ni (2 at 2.58, 2 at 2.60 and 4 at 2.64 Å) [NiP₄ tetrahedron, angles 96 to 115°]. P1 has 9 Ni (6 at 2.24 and 3 at 2.33 Å) [PNi₉ tricapped trigonal prism]. P2 has 9 Ni (3 at 2.18 and 6 at 2.43 Å) [PNi₉ tricapped trigonal prism].", "Formation energy: −0.506 eV per atom, from ferromagnetic fcc Ni (space group Fm-3m) and black P (space group Cmce; measured enthalpies usually start from red P or else from white P, which lies higher).", "Cohesive energy: 4.96 eV per atom, from free atoms. The elements' own are Ni 4.91, P 3.55. The calculated values leave out spin–orbit coupling, which lowers the cohesive energy of this crystal by 0.06 eV per atom, to 4.90. That estimate has only the changes in the elements' own cohesive energies.", "Magnetism: no moments. No lower state came from starting with parallel or opposed spins.", "Band gap (r²SCAN+rVV10): none, so it is a metal. The density of states at the Fermi level, averaged over about 0.1 eV, is 0.63 per eV per atom."]}, "run_times": {"this_calculation": ["r²SCAN+rVV10 single point, 10 runs (9 atoms): from 7 s (396 k-points, light settings) to 18 s (396 k-points, spin-polarised, light settings) on 4 vCPUs (AMD EPYC), summing to 1.9 min.", "r²SCAN+rVV10 single point, 2 runs (18 atoms, spin-polarised, light settings): 9 s (6×6×6 k-mesh) and 11 s (198 k-points) on 16 vCPUs (AMD EPYC).", "r²SCAN+rVV10 relaxation (9 atoms, 539 k-points, 8 steps): 11 s on 16 vCPUs (AMD EPYC).", "r²SCAN+rVV10 single point with band energies (9 atoms, 588 k-points, bands at 209 k-points): 12 s on 16 vCPUs (Intel Xeon).", "Together these used 19 vCPU-minutes."]}}